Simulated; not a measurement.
{"formula": "Ba2Au3In5", "space_group": "Ibam", "property": "electric field gradients and quadrupole couplings", "method": {"name": "r²SCAN", "program": "dft", "known_error": "These runs use's own PAW data, which differ from the ground state's."}, "notes": ["The gradients are for atoms at rest. Vzz is the tensor's principal value of largest size. A coupling is the size of eQVzz/h, for the isotope's tabulated quadrupole moment Q (Stone, IAEA, INDC(NDS)-0833, 2021). A site's number counts its element's sites in the structure's order.", "Spin–orbit coupling is left out, which can move the gradients at and beside Au and In. In our tests it moved some heavy elements' by next to nothing, and Bi's in Bi₂Se₃ by over half."], "caution": "Some of these results are doubtful; see the notes after them.", "values": {"sites": {"Ba": {"Vzz_1e21_V_per_m2": 4.02, "asymmetry": 0.12, "isotope": "137Ba", "quadrupole_coupling_size_MHz": 22.9, "highest_NQR_line_MHz": 11.5}, "Au1": {"Vzz_1e21_V_per_m2": 2.99, "asymmetry": 0.49, "Vzz_axis": "along b", "isotope": "197Au", "quadrupole_coupling_size_MHz": 39.5, "highest_NQR_line_MHz": 20.5}, "Au2": {"Vzz_1e21_V_per_m2": -4.57, "asymmetry": 0.74, "Vzz_axis": "at 21° to its shortest bond (to In)", "isotope": "197Au", "quadrupole_coupling_size_MHz": 60.4, "highest_NQR_line_MHz": 32.8}, "In1": {"Vzz_1e21_V_per_m2": -3.05, "asymmetry": 0.22, "isotope": "115In", "quadrupole_coupling_size_MHz": 56.9, "highest_NQR_line_MHz": 9.45}, "In2": {"Vzz_1e21_V_per_m2": -7.58, "asymmetry": 0.06, "isotope": "115In", "quadrupole_coupling_size_MHz": 142, "highest_NQR_line_MHz": 23.6}, "In3": {"Vzz_1e21_V_per_m2": -1.42, "asymmetry": 0.29, "isotope": "115In", "quadrupole_coupling_size_MHz": 26.5, "highest_NQR_line_MHz": 4.38}}}, "structure": {"cell": {"a": 11.645, "b": 13.582, "c": 6.849}, "sites": [["Ba", "8j", 0.2463, 0.1266, 0], ["Au", "4a", 0, 0, 0.25], ["Au", "8j", 0.1319, 0.3789, 0], ["In", "4b", 0.5, 0, 0.25], ["In", "8g", 0, 0.2583, 0.25], ["In", "8j", 0.1312, 0.8819, 0]], "relaxed_in": "r²SCAN", "starting_structure": "a calculated one from the Alexandria database"}, "ground_state": {"method": "r²SCAN", "program": "dft", "energy_above_hull_meV_per_atom": 12, "magnetic_order": "none"}, "notes_on_the_results": {"notes": ["At Au2, a coarser mesh of k-points changes the gradient by 8%.", "By Löwdin's projections in the DFT code, Au1's d orbitals hold 9.67 electrons, and dxy + dx²−y² − (dxz + dyz)/2 − dz² is −0.01, with z along the axis of Vzz; Au2's d orbitals hold 9.63 electrons, and dxy + dx²−y² − (dxz + dyz)/2 − dz² is 0.00, with z along the axis of Vzz. These counts move charge from anions to cations, so they compare only between sites with like neighbours, and to about 0.03 electron. A positive imbalance makes Vzz more positive, but uneven p orbitals, which aren't counted, often outweigh it.", "The gradient at Au1 and Au2 is less sure than the known error says. Those of linear gold(I) were 11 to 38% too small, and those of square-planar gold(III) up to 1.9 mm/s off, most of all where the measured one is near zero.", "At Ba, In1, In2 and In3, a coarser mesh of k-points may change the gradient by up to a quarter, or by 0.04 × 10²¹ V/m² where it is small."]}, "run_times": {"this_property": ["r²SCAN single point with electric field gradients (20 atoms, 360 k-points): 3.3 min on 4 vCPUs (Intel Xeon).", "r²SCAN single point with electric field gradients on a coarser k-mesh as a check (20 atoms, 192 k-points): 2.2 min on 4 vCPUs (Intel Xeon).", "r²SCAN single point (20 atoms, 192 k-points): 36 s on 16 vCPUs (AMD EPYC).", "Together these used 32 vCPU-minutes."]}}